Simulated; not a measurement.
{"material": "amorphous Bi₅₃Pb₂₈Al₁₉ oxide", "nominal_atomic_percent": {"Al": 8.05, "Bi": 22.46, "O": 57.63, "Pb": 11.86}, "how_its_cells_were_made": "The learned potential PET-MAD-S 1.6 cooled 6 melts of about 98 atoms (starting temperature 4100 to 4500 K) at 90 to 99 K/ps, with its pressure corrected to DFT's, to 45% of their starting temperature, and then to 300 K in a few ps. VASP, in r²SCAN+rVV10 without spin, then relaxed each glass's atoms and volume at 0 K. Springs kept the hot anions from pairing. So fast a quench leaves more disorder than a real glass has, and the composition may really crystallise or unmix.", "cell": "Number 5 of 6. One cell's values scatter about the glass's.", "atoms_in_the_cell": {"Al": 8, "Bi": 22, "O": 56, "Pb": 11}, "structure": {"method": "A learned potential's quench, last relaxed in r²SCAN+rVV10 by our DFT code.", "cubic_cell_side_angstrom": 11.892, "positions_angstrom": {"Al": [[10.91, 7.0, 9.62], [6.74, 4.5, 3.22], [2.24, 7.53, 5.77], [10.89, 6.32, 3.13], [8.82, 0.07, 6.81], [11.09, 1.01, 5.14], [7.35, 9.33, 5.94], [0.85, 8.68, 3.25]], "Bi": [[0.45, 0.91, 8.73], [3.62, 3.11, 9.05], [0.77, 3.56, 4.43], [0.64, 10.03, 0.4], [1.35, 9.04, 8.94], [9.97, 10.91, 9.98], [11.41, 9.89, 6.08], [9.0, 3.25, 5.33], [7.77, 1.68, 11.59], [4.25, 10.88, 6.72], [8.4, 6.16, 0.14], [1.22, 5.55, 10.98], [4.05, 8.39, 0.26], [7.99, 7.6, 3.16], [4.36, 6.56, 9.28], [10.38, 11.75, 2.26], [9.91, 3.55, 1.77], [4.94, 4.65, 0.52], [7.29, 10.31, 0.84], [1.28, 5.03, 7.32], [6.8, 9.89, 9.1], [4.45, 9.05, 3.73]], "O": [[10.95, 4.76, 3.96], [9.39, 1.54, 1.05], [0.13, 11.36, 4.71], [6.06, 2.88, 0.37], [10.5, 10.79, 0.19], [11.73, 5.4, 9.17], [8.62, 4.89, 7.02], [6.0, 9.71, 7.04], [2.96, 9.72, 10.99], [0.92, 8.46, 5.01], [0.57, 7.01, 2.71], [6.75, 8.82, 4.38], [5.21, 0.87, 6.67], [8.93, 4.15, 11.74], [1.54, 2.13, 10.05], [2.89, 6.86, 10.83], [6.5, 3.73, 4.97], [8.17, 3.48, 2.88], [6.76, 0.44, 1.11], [5.12, 10.26, 0.65], [9.86, 7.38, 4.16], [11.09, 2.61, 5.99], [11.22, 8.37, 8.58], [2.28, 5.9, 5.08], [5.09, 3.97, 2.69], [8.53, 10.76, 2.64], [5.22, 3.58, 7.46], [3.74, 8.41, 5.55], [10.57, 0.05, 6.72], [9.5, 1.09, 4.29], [6.83, 5.58, 1.54], [8.14, 11.38, 8.31], [11.62, 9.71, 2.41], [8.14, 1.7, 6.66], [0.05, 7.3, 11.01], [1.38, 0.01, 1.14], [0.17, 1.72, 3.65], [9.3, 6.35, 9.77], [7.91, 11.2, 10.89], [2.48, 4.95, 9.16], [5.07, 4.78, 10.07], [5.2, 11.2, 9.24], [2.5, 3.19, 7.22], [0.54, 10.93, 9.91], [5.43, 7.86, 10.65], [9.84, 6.0, 1.73], [1.95, 7.13, 7.47], [4.56, 10.93, 4.59], [10.48, 1.04, 9.73], [3.4, 2.89, 0.43], [1.21, 10.29, 7.24], [2.4, 9.44, 2.82], [8.18, 10.84, 5.62], [7.22, 5.98, 4.17], [8.23, 8.1, 6.78], [1.51, 4.1, 2.48]], "Pb": [[4.02, 11.66, 11.1], [9.54, 4.21, 9.11], [6.48, 5.49, 6.41], [4.76, 1.83, 1.94], [9.89, 6.83, 6.49], [4.45, 2.75, 5.53], [2.64, 5.86, 2.88], [6.55, 1.74, 8.22], [1.98, 11.85, 3.37], [7.37, 0.32, 3.98], [1.27, 2.29, 0.45]]}}, "density": {"method": "The volume that VASP's r²SCAN+rVV10 gave after the learned potential's quench.", "known_error": "It was 4% from the measured density (root mean square) in 45 oxide glasses and dense films.", "g_per_cm3": 7.89}, "thermal_conductivity": {"method": "Calculated by the harmonic theory of Allen and Feldman, in r²SCAN+rVV10 without spin, by our plane-wave PAW DFT code. That relaxed the cell's atoms again at its volume, to 0.003 eV/Å, and found its force constants by perturbation theory, at 500 eV and Γ. They were interpolated to 4×4×4 wavevectors, with the long-ranged forces of the Born charges. A mode's diffusivity sums its couplings to the others by the heat flux, and we gave that sum's delta function a Gaussian's standard deviation of 0.84 meV, which is four spacings of the lower half of the modes. The modes have Bose–Einstein statistics, and the structure is frozen at every temperature. Anharmonicity, the long free paths of sound waves, any electrons' heat and a film's interfaces are left out.", "known_error": "It usually reads low, and it failed its check on films. For about 55 bulk oxide glasses at room temperature, it gave a median 0.8 of the measured value, and 0.65 to 1.1 for eight in ten. About a quarter of those were measured as diffusivities, which we multiplied by our own heat capacities. For 19 oxide and nitride films the median was 0.8 too, but that range was 0.5 to 1.6, and it predicted the changes between one laboratory's films no better than assuming none. In–Zn and In–Ga–Zn oxides read 0.45 to 0.75, and no oxide of Hf or Zr could be checked. Other temperatures are nearly unchecked, and the cold values can be much lower still, as Si₃N₄'s was at 100 K.", "at_300_k_w_per_m_k": 0.422, "along_x_y_and_z_at_300_k_w_per_m_k": [0.41, 0.418, 0.439], "by_temperature_w_per_m_k": {"100 K": 0.242, "150 K": 0.313, "200 K": 0.364, "250 K": 0.399, "300 K": 0.422, "400 K": 0.451, "500 K": 0.466, "600 K": 0.475}}, "dielectric_response": {"method": "Perturbation theory in r²SCAN+rVV10 by our DFT code, on a shifted 2×2×2 mesh, with the ions' part from the harmonic modes at Γ. One soft mode can dominate that part in a cell.", "known_error": "These weren't themselves checked against measurements. In 356 oxide cells both constants were a median 2% above those of a method in VASP, whose static constant erred by about 25% against measured oxides. That one was 1.6 to 1.8 times too high for five of nine films with much La or Zr, and only 0.4 to 0.6 of the four highest measured constants, those of Nb₂O₅, SrTa₂O₆, LaLuO₃ and a bismuth borate.", "electronic_dielectric_constant": 4.97, "static_dielectric_constant": 22.8, "mean_born_charges_e": {"Al": 2.81, "Bi": 3.79, "O": -2.44, "Pb": 2.81}}, "run_times": ["r²SCAN+rVV10 relaxation, perturbation theory with a field and Allen–Feldman sums in our DFT code (97 atoms): 695 s on 16 vCPUs (AMD EPYC)."]}